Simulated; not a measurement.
{"material": "Fm-3m ScSe(100) on P4₂/n Nb₃Si(120)", "family": "joints between two conductors", "design": {"substrate": "Nb3Si", "film": "ScSe", "fit": 1}, "method": "One abrupt interface between two stoichiometric slabs in vacuum, at 0 K, with the film strained to the substrate. Indices are on the axes of each space group's standard setting. Each crystal was relaxed beforehand in r²SCAN+rVV10 in VASP. The learned potential PET-MAD ranked its faces and endings, and with D3 chose the arrangement, and but for magnetic metals and some other magnets set the film's thinning and inner displacements and each slab's far face, which DFT holds as they are. r²SCAN+rVV10 in our DFT code (PAW, 480 eV, dipole correction) relaxed up to 6 Å on each side of the interface, and the same atoms of each slab alone, for up to three pairs of endings. The values are those of the pair with the highest work of separation less the cost of its two cuts, which is the potential's less what the bare slabs gain in DFT.", "check_against_measurements": {"summary": "The works were compared with published values for 30 pairs. The 6 pairs of solid elements, whose values rest on estimated surface energies, were 0.27 J/m² off (root mean square), but the 24 of a metal on a carbide, nitride or boride, mostly measured as liquid drops and then raised by 28% (the median by which the solid metals' calculated surface energies exceed their liquids' measured surface tensions), were 1.3 J/m² too high on average, and their differences hardly beat predicting none (1.15 against 1.26 J/m²). The work functions of 41 faces, nearly all of elements, were 0.31 eV off, and 0.11 eV too low on average. Works between other compounds, and the distance, are unchecked. About a fifth of the library was added after this comparison: most of its magnets, ordered alloys and semimetals, every crystal of over 24 atoms, and those with Pr, Nd or a noble gas.", "properties": {"work of separation": {"bar": "missed, with an error in a change of 1.18 J/m², against a bar of 0.45 and 1.44 for predicting no change", "least_change_taken_as_resolved": "1.45 J/m²"}, "contact potential": {"bar": "missed, with an error in a change of 0.41 eV, against a bar of 0.30 and 0.82 for predicting no change", "least_change_taken_as_resolved": "0.45 eV"}}}, "warnings": ["Only those faces of Nb₃Si that have small cells were tried, so it may have one of lower energy.", "Nothing tests how far the two crystals would react in time, or whether this interface could be grown. Other faces, endings or oxygen contents can give very different values."], "substrate": {"formula": "Nb3Si", "space_group": "P4_2/n", "lattice_lengths_A": [10.206, 10.206, 5.192], "face": "(120)", "cells_in_the_ending": 1, "outer_planes_before_relaxing": "Nb₂Si, Nb₄Si at 0.6 Å, Nb₄Si at 0.8 Å, Nb₂Si at 1.4 Å", "on_the_relaxed_bare_face": "each element's outermost atom lies at a depth of 0.0 Å for Si and 0.4 Å for Nb", "bare_work_function_eV": 4.32}, "film": {"formula": "ScSe", "space_group": "Fm-3m", "lattice_lengths_A": [5.454, 5.454, 5.454], "face": "(100)", "cells_in_the_ending": 1, "outer_planes_before_relaxing": "ScSe, ScSe at 2.7 Å", "on_the_relaxed_bare_face": "each element's outermost atom lies at a depth of 0.0 Å for Se and 0.6 Å for Sc", "note": "The lattice lengths are the unstrained crystal's, and the bare levels the strained film's.", "bare_work_function_eV": 3.3}, "fit": "8 cells of ScSe(100) on 1 of Nb₃Si(120), with [001] along [001], in 118.5 Å² and 176 atoms; the film is strained by +4.6% and −4.8% in the plane and +0.4% along its normal", "values": {"work_of_separation_J_per_m2": 2.13, "shortest_distance_across_A": 2.58, "contact_potential_eV": -1.02}, "standard_errors": {"work_of_separation_J_per_m2": 0.01, "contact_potential_eV": 0.12, "shortest_distance_across_A": 0.01}, "definitions": {"work_of_separation_J_per_m2": "The energy to part the interface into two relaxed slabs, with the film still strained.", "shortest_distance_across_A": "The shortest distance between an atom of the substrate and one of the film.", "contact_potential_eV": "The film's work function less the substrate's, on the bare faces that join.", "standard_errors": "Rough allowances for tied endings, a field in a slab, charge in r²SCAN's bands or a semimetal's gap on the k-mesh. They aren't statistical, and leave out the method's own error."}, "search": ["the learned potential PET-MAD, with D3's dispersion, relaxed 30 placings of 3 pairs of endings, and has a work of separation of 2.44 J/m² for this one", "Nb₃Si ends, before relaxing and in one cell of its face, in Nb₂Si, Nb₄Si at 0.6 Å, Nb₄Si at 0.8 Å, Nb₂Si at 1.4 Å", "ScSe ends, before relaxing and in one cell of its face, in ScSe, ScSe at 2.7 Å"], "other_endings": ["in the same DFT with Nb₃Si ending in Nb, Nb₂Si at 0.9 Å, Nb₄Si at 1.4 Å, Nb₄Si at 1.7 Å (the cut goes through a plane of Nb₂Si, and leaves it partly filled, with Nb), which ranks 0.04 J/m² behind: contact potential −0.77 eV and work of separation 2.15 J/m², with a bare work function of 4.07 eV for Nb₃Si and Se–Nb nearest across (its joined cell's furthest atom, of Se, moved 1.07 Å)", "in the same DFT with Nb₃Si ending in NbSi, Nb₄Si at 0.5 Å, Nb₄Si at 0.8 Å, Nb₂Si at 1.3 Å (the cut goes through a plane of Nb₂Si, and leaves it partly filled, with NbSi), which ranks 0.06 J/m² behind: contact potential −1.04 eV and work of separation 2.13 J/m², with a bare work function of 4.34 eV for Nb₃Si and Sc–Si nearest across (its joined cell's furthest atom, of Sc, moved 1.58 Å; less sure, for a rearranged joined cell)", "another pair of endings ties with the first, in this ranking or in the potential's alone, so its values could have come first"], "bonding": "shortest distance across 2.58 Å (Sc–Si, the film's atom first); contacts within 1.17 times their covalent radii and 0.7 Å of both atoms' shortest: Sc–Si 4.2 per nm² at 2.58–3.11 Å, Se–Nb 12.7 per nm² at 2.66–3.24 Å, Sc–Nb 11.0 per nm² at 2.81–3.47 Å", "structure": {"cell_A": [[5.192, 0.0, 0.0], [0.0, 22.822, 0.0], [0.0, 0.0, 40.32]], "symbols": "Nb Nb Si Nb Nb Nb Nb Si Si Nb Nb Nb Nb Si Nb Nb Nb Nb Si Nb Nb Nb Nb Si Si Nb Nb Nb Nb Si Nb Nb Nb Nb Si Nb Nb Nb Nb Si Si Nb Nb Nb Nb Si Nb Nb Nb Nb Si Nb Nb Nb Nb Si Si Nb Nb Nb Nb Si Nb Nb Nb Nb Si Nb Nb Nb Nb Si Si Nb Nb Nb Nb Si Nb Nb Nb Nb Si Nb Nb Nb Nb Si Si Nb Nb Nb Nb Si Nb Nb Sc Se Sc Se Sc Se Sc Se Sc Se Sc Se Sc Se Sc Se Sc Se Sc Se Sc Se Sc Se Sc Se Sc Se Sc Se Sc Se Sc Se Sc Se Sc Se Sc Se Sc Se Sc Se Sc Se Sc Se Sc Se Sc Se Sc Se Sc Se Sc Se Sc Se Sc Se Sc Se Sc Se Sc Se Sc Se Sc Se Sc Se Sc Se Sc Se Sc Se", "substrate_atoms": 96, "positions_from_the_learned_potential_A": [[2.8, 8.16, 7.87], [0.13, 17.37, 7.75], [1.29, 10.23, 7.35], [1.16, 3.28, 7.98], [3.92, 10.74, 7.86], [4.97, 0.44, 8.09], [2.61, 18.79, 8.07], [4.0, 13.29, 7.84], [3.74, 2.77, 7.92], [5.04, 20.23, 8.07], [2.86, 15.61, 8.15], [4.1, 5.32, 8.27], [1.43, 12.72, 8.27], [1.52, 5.8, 8.37], [2.36, 21.54, 8.67], [0.14, 7.99, 8.75], [0.11, 14.9, 9.55], [2.41, 1.14, 9.6], [1.55, 17.02, 9.8], [1.4, 10.21, 9.96], [4.1, 17.5, 10.16], [2.75, 7.28, 10.29], [5.09, 2.63, 10.23], [3.71, 20.03, 10.25], [3.98, 9.64, 10.25], [2.66, 4.12, 10.31], [5.01, 22.3, 10.4], [3.8, 12.22, 10.33], [1.14, 19.46, 10.56], [1.16, 12.64, 10.85], [0.2, 5.58, 10.83], [2.55, 14.79, 10.98], [2.5, 21.72, 11.85], [0.15, 8.08, 11.89], [1.17, 1.09, 11.95], [1.17, 17.0, 12.29], [3.77, 1.47, 12.43], [5.02, 14.19, 12.47], [2.67, 9.56, 12.49], [4.05, 4.03, 12.49], [3.74, 16.51, 12.6], [5.12, 10.98, 12.61], [2.77, 6.35, 12.62], [4.02, 19.07, 12.66], [1.42, 3.54, 12.87], [1.45, 19.45, 13.16], [2.42, 12.48, 13.19], [0.07, 21.62, 13.26], [0.07, 5.76, 14.12], [2.42, 14.91, 14.19], [1.45, 7.93, 14.22], [1.42, 1.02, 14.5], [4.02, 8.31, 14.71], [2.77, 21.04, 14.76], [5.12, 16.4, 14.77], [3.74, 10.88, 14.78], [4.05, 0.53, 14.88], [2.67, 17.84, 14.85], [5.03, 13.18, 14.89], [3.8, 3.1, 14.94], [1.18, 10.37, 15.14], [1.18, 3.48, 15.42], [0.13, 19.33, 15.46], [2.55, 5.64, 15.56], [2.56, 12.59, 16.46], [0.18, 21.8, 16.52], [1.13, 14.71, 16.53], [1.21, 7.86, 16.84], [3.76, 15.21, 16.91], [5.09, 5.01, 17.08], [2.7, 0.42, 17.07], [3.93, 17.75, 17.1], [3.8, 7.31, 17.2], [5.16, 1.87, 17.13], [2.72, 20.12, 17.1], [4.06, 9.87, 17.2], [1.36, 17.16, 17.28], [1.54, 10.32, 17.68], [2.49, 3.38, 17.71], [0.06, 12.4, 17.79], [0.02, 19.47, 18.53], [2.47, 5.7, 18.79], [1.47, 21.61, 18.88], [1.26, 14.6, 19.13], [4.05, 22.0, 19.4], [2.64, 11.72, 19.52], [5.06, 6.97, 19.49], [3.76, 1.74, 19.25], [3.8, 14.0, 19.14], [2.49, 8.47, 19.35], [5.15, 3.95, 19.54], [3.74, 16.58, 19.52], [1.21, 1.24, 19.56], [1.04, 17.17, 19.71], [5.19, 9.93, 19.68], [2.48, 19.25, 19.64], [1.43, 22.29, 32.58], [4.02, 22.29, 32.97], [4.03, 22.28, 30.18], [1.43, 22.28, 30.01], [1.43, 22.29, 27.36], [4.03, 22.29, 27.36], [4.09, 22.16, 24.72], [1.49, 22.47, 24.56], [1.57, 21.83, 21.58], [4.17, 21.97, 22.07], [1.43, 5.17, 32.58], [4.02, 5.17, 32.97], [4.03, 5.17, 30.18], [1.43, 5.16, 30.01], [1.43, 5.18, 27.36], [4.03, 5.18, 27.36], [3.94, 5.3, 24.36], [1.34, 5.26, 24.64], [1.26, 5.49, 21.97], [3.84, 5.38, 21.46], [4.02, 2.32, 32.58], [1.43, 2.32, 32.97], [1.43, 2.31, 30.18], [4.03, 2.31, 30.01], [4.03, 2.32, 27.36], [1.43, 2.32, 27.36], [1.35, 2.52, 24.57], [3.95, 2.38, 24.58], [3.85, 1.82, 21.84], [1.24, 2.69, 21.8], [1.43, 10.88, 32.58], [4.02, 10.88, 32.97], [4.03, 10.87, 30.18], [1.43, 10.87, 30.01], [1.43, 10.88, 27.36], [4.03, 10.88, 27.36], [3.96, 10.77, 24.56], [1.37, 10.88, 24.73], [1.36, 10.8, 22.13], [3.95, 10.98, 21.8], [4.02, 8.02, 32.58], [1.43, 8.02, 32.97], [1.43, 8.02, 30.18], [4.03, 8.02, 30.01], [4.03, 8.03, 27.36], [1.43, 8.03, 27.36], [1.35, 8.06, 24.45], [3.95, 8.03, 24.72], [3.82, 8.12, 22.11], [1.22, 8.17, 21.67], [1.43, 16.58, 32.58], [4.02, 16.58, 32.97], [4.03, 16.58, 30.18], [1.43, 16.58, 30.01], [1.43, 16.59, 27.36], [4.03, 16.59, 27.36], [4.03, 16.26, 24.75], [1.43, 16.57, 24.73], [1.45, 16.27, 22.08], [4.04, 16.51, 22.16], [4.02, 13.73, 32.58], [1.43, 13.73, 32.97], [1.43, 13.72, 30.18], [4.03, 13.72, 30.01], [4.03, 13.73, 27.36], [1.43, 13.73, 27.36], [1.42, 13.77, 24.58], [4.01, 13.57, 24.6], [3.96, 13.87, 21.77], [1.36, 13.54, 21.71], [4.02, 19.43, 32.58], [1.43, 19.43, 32.97], [1.43, 19.43, 30.18], [4.03, 19.43, 30.01], [4.03, 19.44, 27.36], [1.43, 19.44, 27.36], [1.56, 19.78, 24.77], [4.17, 19.36, 24.67], [4.6, 19.13, 21.5], [1.89, 19.26, 22.23]], "relaxed_positions_A": [[2.8, 8.16, 7.87], [0.13, 17.37, 7.75], [1.29, 10.23, 7.35], [1.16, 3.28, 7.98], [3.92, 10.74, 7.86], [4.97, 0.44, 8.09], [2.61, 18.79, 8.07], [4.0, 13.29, 7.84], [3.74, 2.77, 7.92], [5.04, 20.23, 8.07], [2.86, 15.61, 8.15], [4.1, 5.32, 8.27], [1.43, 12.72, 8.27], [1.52, 5.8, 8.37], [2.36, 21.54, 8.67], [0.14, 7.99, 8.75], [0.11, 14.9, 9.55], [2.41, 1.14, 9.6], [1.55, 17.02, 9.8], [1.4, 10.21, 9.96], [4.1, 17.5, 10.16], [2.75, 7.28, 10.29], [5.09, 2.63, 10.23], [3.71, 20.03, 10.25], [3.98, 9.64, 10.25], [2.66, 4.12, 10.31], [5.01, 22.3, 10.4], [3.8, 12.22, 10.33], [1.14, 19.46, 10.56], [1.16, 12.64, 10.85], [0.2, 5.58, 10.83], [2.55, 14.79, 10.98], [2.5, 21.72, 11.85], [0.15, 8.08, 11.89], [1.17, 1.09, 11.95], [1.17, 17.0, 12.29], [3.77, 1.47, 12.43], [5.02, 14.19, 12.47], [2.67, 9.56, 12.49], [4.05, 4.03, 12.49], [3.74, 16.51, 12.6], [5.12, 10.98, 12.61], [2.77, 6.35, 12.62], [4.02, 19.07, 12.66], [1.42, 3.54, 12.87], [1.45, 19.45, 13.16], [2.42, 12.48, 13.19], [0.07, 21.62, 13.26], [0.07, 5.76, 14.12], [2.42, 14.91, 14.19], [1.45, 7.93, 14.22], [1.42, 1.02, 14.5], [4.02, 8.31, 14.71], [2.77, 21.04, 14.76], [5.12, 16.4, 14.77], [3.74, 10.88, 14.78], [4.06, 0.53, 14.89], [2.67, 17.84, 14.88], [5.03, 13.19, 14.89], [3.78, 3.1, 14.97], [1.17, 10.38, 15.14], [1.15, 3.49, 15.42], [0.14, 19.32, 15.45], [2.54, 5.64, 15.55], [2.57, 12.61, 16.45], [0.2, 21.8, 16.53], [1.12, 14.72, 16.53], [1.21, 7.86, 16.83], [3.75, 15.21, 16.94], [5.08, 5.03, 17.08], [2.72, 0.4, 17.09], [3.95, 17.75, 17.11], [3.78, 7.31, 17.21], [5.18, 1.87, 17.15], [2.73, 20.13, 17.1], [4.06, 9.86, 17.22], [1.38, 17.18, 17.31], [1.54, 10.33, 17.65], [2.48, 3.39, 17.69], [0.07, 12.42, 17.79], [0.01, 19.48, 18.54], [2.41, 5.72, 18.78], [1.49, 21.6, 18.9], [1.27, 14.61, 19.13], [4.05, 22.01, 19.42], [2.68, 11.67, 19.49], [5.06, 7.01, 19.48], [3.74, 1.76, 19.26], [3.82, 14.0, 19.18], [2.5, 8.5, 19.34], [5.14, 3.97, 19.52], [3.68, 16.6, 19.54], [1.2, 1.23, 19.54], [1.0, 17.16, 19.74], [5.2, 9.98, 19.69], [2.46, 19.23, 19.65], [1.42, 22.29, 32.67], [4.02, 22.29, 33.07], [4.02, 22.29, 30.27], [1.43, 22.29, 30.1], [1.43, 22.3, 27.46], [4.03, 22.3, 27.46], [4.06, 22.34, 24.75], [1.47, 22.42, 24.63], [1.58, 21.82, 21.6], [4.18, 21.98, 22.12], [1.42, 5.17, 32.67], [4.02, 5.17, 33.07], [4.02, 5.17, 30.27], [1.43, 5.17, 30.1], [1.43, 5.18, 27.46], [4.03, 5.18, 27.46], [3.95, 5.43, 24.35], [1.36, 5.17, 24.72], [1.23, 5.49, 22.04], [3.82, 5.37, 21.46], [4.02, 2.32, 32.67], [1.42, 2.32, 33.07], [1.43, 2.32, 30.27], [4.02, 2.32, 30.1], [4.03, 2.33, 27.46], [1.43, 2.33, 27.46], [1.35, 2.33, 24.58], [3.95, 2.43, 24.63], [3.85, 1.82, 21.87], [1.24, 2.69, 21.8], [1.42, 10.88, 32.67], [4.02, 10.88, 33.07], [4.02, 10.88, 30.27], [1.43, 10.88, 30.1], [1.43, 10.89, 27.46], [4.03, 10.89, 27.46], [3.96, 10.82, 24.56], [1.37, 10.87, 24.8], [1.36, 10.79, 22.18], [3.95, 10.99, 21.83], [4.02, 8.03, 32.67], [1.42, 8.03, 33.07], [1.43, 8.02, 30.27], [4.02, 8.02, 30.1], [4.03, 8.03, 27.46], [1.43, 8.03, 27.46], [1.32, 7.97, 24.42], [3.93, 8.11, 24.81], [3.83, 8.1, 22.16], [1.21, 8.17, 21.65], [1.42, 16.59, 32.67], [4.02, 16.59, 33.07], [4.02, 16.58, 30.27], [1.43, 16.58, 30.1], [1.43, 16.59, 27.46], [4.03, 16.59, 27.46], [4.03, 16.29, 24.81], [1.44, 16.57, 24.81], [1.48, 16.33, 22.14], [4.07, 16.54, 22.21], [4.02, 13.73, 32.67], [1.42, 13.73, 33.07], [1.43, 13.73, 30.27], [4.02, 13.73, 30.1], [4.03, 13.74, 27.46], [1.43, 13.74, 27.46], [1.44, 13.76, 24.62], [4.03, 13.6, 24.67], [3.97, 13.89, 21.82], [1.38, 13.54, 21.78], [4.02, 19.44, 32.67], [1.42, 19.44, 33.07], [1.43, 19.43, 30.27], [4.02, 19.43, 30.1], [4.03, 19.44, 27.46], [1.43, 19.44, 27.46], [1.55, 19.77, 24.84], [4.15, 19.42, 24.75], [4.57, 19.16, 21.5], [1.88, 19.24, 22.29]], "largest_force_eV_per_A": 0.048}, "run_times": ["structure search with the learned potential PET-MAD and D3 (176 atoms): 331 s on 16 vCPUs (AMD EPYC).", "r²SCAN+rVV10 relaxation of a slab in our DFT code, 7 runs (80 to 176 atoms): 236 to 1,533 s each on 16 vCPUs (AMD EPYC, Intel Xeon).", "r²SCAN+rVV10 single point of a slab in our DFT code, 3 runs (176 atoms): 263 to 406 s each on 60 vCPUs (AMD EPYC, Intel Xeon).", "r²SCAN+rVV10 single point of a slab in our DFT code, 4 runs (80 to 96 atoms): 126 to 214 s each on 16 vCPUs (Intel Xeon)."]}